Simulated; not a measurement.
{"title": "The binding of Mo–N pairs in Cu", "host": {"structure": "face-centred cubic", "space_group": "Fm-3m (225)", "sites_in_the_supercell": 108, "its_shortest_side_Å": 10.7}, "method": "Plane-wave PAW DFT in VASP 6.6.1, at 0 K and with no zero-point energy, in one periodic supercell of the ideal crystal. The learned potential PET-MAD proposed starts, and r²SCAN relaxed them. PBEsol and RPBE are single points on those structures, scaled to each one's own volume, and might themselves prefer others. All three share r²SCAN's corrections for a denser k-mesh and for elastic images. Relaxations were at a fixed lattice, at 420 eV on a 2×2×2 shifted mesh. The pairs' began shaken, and any symmetry that they nearly ended with was then made exact. The guests' values are from final single points at 500 eV, on a 4×4×4 shifted mesh, with Gaussian smearing of 0.2 eV extrapolated to none. The denser mesh is 6×6×6 shifted, with r²SCAN's density held, so VASP warns of its stress and forces, which aren't used. The potential relaxed 33 placings of the pair, and r²SCAN 2 of those: the nearest few, and the potential's lowest. So a lower form, or a bound one further apart, can have been missed. Sites are compared without the correction for images, with a replaced atom going to the bulk. Alone, Mo was relaxed with spin. No lone moment over 0.15 μB lasted, and the pairs ran without spin. A run with spin began with a few cycles of PBEsol+U, which aren't meant to converge, so that its moments started full. No value has a U.", "definitions": "A binding energy is the total energy of the two lone guests' cells, less that of the pair's cell and the perfect one, so it's positive where they attract. It's corrected for each cell's elastic energy with its periodic images, by point dipoles in an anisotropic continuum, from r²SCAN's stresses and stiffness in all three methods. Each guest is on the site that r²SCAN found lowest for it alone, of those listed as tried, and may shift in a pair. Only the lowest place of each sort is given, and another, such as a second kind of void, can lie within 0.03 eV. The host lacks only the atoms that the guests replace. No further vacancy, antisite or third guest takes part, and nothing precipitates, though any of those may lie far lower. Spins are collinear, with no spin–orbit coupling. A relaxation volume is that by which the free crystal would swell, and a moment is that in the atom's own sphere. A guest's neighbours are the host's atoms up to 0.35 Å beyond its nearest. A lone guest's offset of under 0.1 Å from its site may only be left from a shaken start.", "lab_check": "Pairs of a substitutional and an interstitial guest missed our mark against measurements. For O with Ti, V and Ta in Nb, r²SCAN binds too weakly by 0.19, 0.14 and 0.24 eV (27, 25 and 80%), so its mean error is 37% of their mean binding, where the mark was 30%. The signs and the order are right. Those measurements (Lauf and Altstetter, Acta Metall. 27, 1979) rest on a model of trapping in alloys of a few per cent. No other host, and no interstitial but O, was checked.", "known_errors": "The cell's size is probably the largest error. Going from 108 to 256 atoms moved r²SCAN's binding energy of the closest pair by 0.004 eV (2%) for Al–Al in Cu and 0.005 (10%) for Cu–Cu in Al, but by 0.08 (48%) for Ti–O in Al, whose greatest fell by 0.06 (60%). So one of under about 0.1 eV may be the cell's, even where the methods agree. Relaxing at the coarser settings can leave 0.02 eV, which is 20% of a weak binding of 0.1 eV. In five cases, denser meshes moved r²SCAN's by up to 0.024 eV (at most 14% of a case's largest), and the other two methods', with the shared correction, by up to 0.04 (at most 42%). In two, a higher cutoff with harder datasets moved them by up to 0.008 eV (5%). Those tests moved a lone guest's relaxation volume by up to 1.3 Å³ (20%). A harder search with the same potential, from another seed, found no lower pair in 6 of 6 cases. All these tests were in Al or Cu, but for one of the self-consistent mesh in Mo. Halving the smearing moves a binding energy by 0.005 eV on average (5% of a weak one), and by up to 0.025. No second code has repeated these values.", "host's_volume_per_atom_Å³": {"r²SCAN": 11.39, "PBEsol": 11.31, "RPBE": 12.41}, "lone_guests_in_r²SCAN": {"Mo": {"site": "in place of Cu", "neighbours_Å": "12 Cu at 2.57", "off_its_site_Å": 0.0, "Bader_charge": 0.54, "moment_μB": 0.01, "relaxation_volume_Å³": 5.7, "principal_elastic_dipoles_eV": [5.8, 5.8, 5.8]}, "N": {"site": "between the sites", "other_sites_tried_eV_above_it": {"off-centre in a vacancy of Cu": 0.79}, "neighbours_Å": "6 Cu at 1.92", "Bader_charge": -1.2, "relaxation_volume_Å³": 10.0, "principal_elastic_dipoles_eV": [10.2, 10.2, 10.2]}}, "pairs": [{"distance_Å": 1.84, "binding_energy_eV": {"r²SCAN": 1.361, "PBEsol": 1.342, "RPBE": 1.409}, "of_which_the_corrections_eV": {"for_images": 0.031, "to_the_densest_mesh": -0.029}, "r²SCAN": {"shared_neighbours": 4, "change_in_relaxation_volume_Å³": 0.6, "host's_largest_move_Å": 0.18, "Mo": {"neighbours_Å": "4 Cu at 2.56, 4 Cu at 2.62, 4 Cu at 2.73", "off_its_site_Å": 0.08, "Bader_charge": 0.86}, "N": {"neighbours_Å": "1 Cu at 1.93, 4 Cu at 1.96", "Bader_charge": -1.23}}}, {"distance_Å": 4.1, "binding_energy_eV": {"r²SCAN": 0.052, "PBEsol": 0.048, "RPBE": 0.063}, "of_which_the_corrections_eV": {"for_images": 0.022, "to_the_densest_mesh": -0.019}, "r²SCAN": {"shared_neighbours": 1, "change_in_relaxation_volume_Å³": 0.0, "host's_largest_move_Å": 0.17, "Mo": {"neighbours_Å": "1 Cu at 2.53, 1 Cu at 2.55, 2 Cu at 2.56, 3 Cu at 2.57, 1 Cu at 2.58, 2 Cu at 2.59, 2 Cu at 2.60", "off_its_site_Å": 0.05, "Bader_charge": 0.55}, "N": {"neighbours_Å": "1 Cu at 1.89, 1 Cu at 1.90, 3 Cu at 1.92, 1 Cu at 1.93", "Bader_charge": -1.21}}}], "greatest_binding_energy_of_these_eV": {"r²SCAN": 1.361, "PBEsol": 1.342, "RPBE": 1.409}, "the_methods'_agreement": {"the_closest_form": "attracts in r²SCAN, PBEsol and RPBE", "each_method's_lowest_form": "attracts in r²SCAN, PBEsol and RPBE", "methods_that_prefer_another_form_than_r²SCAN's_by_over_0.02_eV": "none"}, "pairing_constant": {"about": "The number of pairs over the product of the lone guests' numbers, all three counted per host atom, in a dilute solution at equilibrium. It's summed over the listed forms that bind, each by its number of orientations, and has no vibrational or magnetic entropy, so it's good only to an order of magnitude at best. It's less sure where a lone guest rattles on its site, as F does in Cu, whose 24 orientations could as well count as one. The guests may not move fast enough to reach it.", "log10_at_100_°C": {"r²SCAN": 19.2, "PBEsol": 18.9, "RPBE": 19.8}, "log10_at_400_°C": {"r²SCAN": 11.0, "PBEsol": 10.8, "RPBE": 11.3}}, "atoms_near_r²SCAN's_lowest_pair_Å": "Mo 0.00 0.00 0.00; N 0.00 0.00 1.84; Cu 0.00 0.00 3.77; Cu 1.96 0.00 1.90; Cu -1.96 0.00 1.90; Cu 0.00 1.96 1.90; Cu 0.00 -1.96 1.90; Cu 1.86 0.00 -1.75; Cu -1.86 0.00 -1.75; Cu 0.00 1.86 -1.75; Cu 0.00 -1.86 -1.75; Cu 1.85 1.85 0.04; Cu -1.85 1.85 0.04; Cu 1.85 -1.85 0.04; Cu -1.85 -1.85 0.04; Cu 1.82 1.82 3.69; Cu -1.82 1.82 3.69; Cu 1.82 -1.82 3.69; Cu -1.82 -1.82 3.69", "run_times": ["a reference's energy against its size, by r²SCAN in VASP (1 atoms): 138 s on 32 vCPUs (AMD EPYC).", "a reference's energy against its size, by PBEsol in VASP (1 atoms): 50 s on 32 vCPUs (AMD EPYC).", "a reference's energy against its size, by RPBE in VASP (1 atoms): 55 s on 32 vCPUs (AMD EPYC).", "a relaxation by r²SCAN at the quick settings, in VASP, 8 runs (108 to 109 atoms): 539 to 3,181 s each on 32 vCPUs (AMD EPYC, Intel Xeon).", "the strained host, for its stiffness, by r²SCAN in VASP, 6 runs (1 atoms): 391 to 592 s each on 32 vCPUs (AMD EPYC).", "tests of the perfect cell for a distortion and a moment, by r²SCAN in VASP (108 atoms): 4,659 s on 32 vCPUs (AMD EPYC).", "a single point by r²SCAN at the final settings, and on a denser mesh with its density held, in VASP, 6 runs (108 to 109 atoms): 1,331 to 6,624 s each on 32 vCPUs (AMD EPYC).", "a search with the learned potential PET-MAD, 6 runs: 26 to 174 s each on 8 vCPUs (AMD EPYC, Intel Xeon).", "a single point by PBEsol at the final settings, in VASP, 5 runs (108 to 109 atoms): 366 to 1,863 s each on 32 vCPUs (AMD EPYC, Intel Xeon).", "a single point by RPBE at the final settings, in VASP, 5 runs (108 to 109 atoms): 449 to 2,197 s each on 32 vCPUs (AMD EPYC, Intel Xeon)."]}